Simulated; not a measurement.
{"formula": "Mg4HfAg5", "space_group": "P4/mmm", "property": "magnetic ground state among collinear orders", "method": {"name": "r²SCAN", "program": "dft", "known_error": "On metals with no moment on V to Ni or in an f shell in our tests, it told rightly whether a magnet has a net moment or is an antiferromagnet in 4 of 7, gave moments to 7 of 18 that have no magnetic order, and made weak magnets' moments several times too large. Its competing phases and elements may have used any of our builds. Put on one zero, their energies agreed within 0.13 meV per atom in nine of ten, but about one magnetic run in fifty ended in another state."}, "notes": ["The moments are spins alone, and a site's is that within a sphere whose radius is about 0.4 of its atom's shortest bond.", "The values with spin–orbit coupling rest on a further run, with no atom moved and the spins started along c. All the others leave it out.", "The polarisation is averaged over about 0.1 eV.", "r²SCAN can give a metal moments that are too large, or that the real one lacks, and can choose the wrong order."], "caution": "Some of these results are doubtful; see the notes after them.", "structure": {"cell": {"a": 3.241, "c": 17.418}, "sites": [["Mg", "2g", 0, 0, 0.2059], ["Mg", "2g", 0, 0, 0.4024], ["Hf", "1a", 0, 0, 0], ["Ag", "1d", 0.5, 0.5, 0.5], ["Ag", "2h", 0.5, 0.5, 0.1085], ["Ag", "2h", 0.5, 0.5, 0.3047]], "relaxed_in": "r²SCAN", "starting_structure": "a calculated one from the Alexandria database"}, "values": {"magnetic_order": "ferromagnetic", "kind_of_order_is_decided_in_this_method": false, "net_moment_μB_per_formula_unit": 0.66, "magnetisation_T": 0.042, "site_moments_μB": {"Hf": 0.37}, "spin_polarisation_at_fermi_level_percent": 11, "with_spin_orbit": {"sizes_of_spin_moments_μB": {"Hf": 0.36}, "net_spin_moment_μB_per_formula_unit": 0.57}, "without_it_on_the_same_k_points": {"sizes_of_spin_moments_μB": {"Hf": 0.36}, "net_spin_moment_μB_per_formula_unit": 0.58}, "list_of_orders": [{"order": "spins opposed in none of the Hf–Hf pairs at 3.24 Å and all at 17.42 Å", "energy_meV_per_magnetic_atom": -1.2}, {"order": "parallel spins", "energy_meV_per_magnetic_atom": 0}, {"order": "spins opposed in none of the Hf–Hf pairs at 3.24 Å and half at 17.42 Å", "energy_meV_per_magnetic_atom": 1.4}, {"order": "spins opposed in 1/4 of the Hf–Hf pairs at 3.24 Å and none at 17.42 Å", "energy_meV_per_magnetic_atom": 19.4}]}, "ground_state": {"method": "r²SCAN", "program": "dft", "energy_above_hull_meV_per_atom": 43}, "notes_on_the_results": {"notes": ["By their coarse meshes of k-points, the list's energies can be several meV off.", "The magnetic order is undecided, since the lowest states are too close to rank with confidence. One of them has opposed spins and no net moment, and the values are for another.", "This is the lowest state found from nine collinear starts. The list's distances and energies, per Hf, are from rougher runs with fewer k-points, on the structure relaxed from parallel spins. With the full k-points, and relaxed only where that promised a gain, the best other state lies 2.0 meV per Hf higher. The list leaves out further states, from +32 up."]}}